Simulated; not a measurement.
{"formula": "SnP2O7", "space_group": "P2_1/c", "property": "spin–orbit splittings at the band edges", "method": {"name": "r²SCAN with spin–orbit coupling", "program": "dft", "known_error": "In our tests on 11 semiconductors with no atom heavier than tellurium, r²SCAN's split-off energies were typically 5% under the measured ones (in Carrier and Wei, arXiv:cond-mat/0403409), while its gaps are usually too narrow, and its spin splittings have had only one test against measurement (Sakano et al., arXiv:1205.3005)."}, "notes": ["The bands, and so the gap, were made self-consistent with spin–orbit coupling, with no atom moved.", "The crystal has an inversion, which with time reversal keeps every level twofold, so no band's spins are split.", "Coordinates of k are in the reciprocal axes of the conventional cell.", "The remaining notes are on the crystal's structure and ground state.", "The gap in r²SCAN is typically 20 to 30% too narrow, by our tests."], "values": {"r²SCAN_gap_without_the_coupling_eV": 5.06, "r²SCAN_gap_with_the_coupling_eV": 5.06, "valence_top_at": "zone-boundary point k = (0.5, 0.5, 0)", "conduction_bottom_at": "Γ", "valence_spin_splitting_meV": 0, "valence_spin_splitting_coefficient_α_eV_Å": 0, "conduction_spin_splitting_meV": 0, "conduction_spin_splitting_coefficient_α_eV_Å": 0}, "structure": {"cell": {"a": 8.698, "b": 5.074, "c": 13.637, "beta": 114.6}, "sites": [["Sn", "4e", 0.2359, 0.2458, 0.4773], ["P", "4e", 0.1803, 0.742, 0.1196], ["P", "4e", 0.34, 0.7465, 0.3628], ["O", "4e", 0.011, 0.6676, 0.6149], ["O", "4e", 0.1747, 0.0452, 0.586], ["O", "4e", 0.2157, 0.57, 0.8808], ["O", "4e", 0.2538, 0.5848, 0.5598], ["O", "4e", 0.3082, 0.0418, 0.8776], ["O", "4e", 0.3135, 0.7288, 0.7409], ["O", "4e", 0.4797, 0.1645, 0.5752]], "relaxed_in": "r²SCAN", "starting_structure": "a calculated one from the Materials Project"}, "ground_state": {"method": "r²SCAN", "program": "dft", "energy_above_hull_meV_per_atom": 0, "magnetic_order": "none"}, "notes_on_the_results": {"notes": ["Without the coupling, neither edge is a threefold level that lies clear of the other bands, so no split-off energy is given."]}, "run_times": {"this_property": ["r²SCAN+SOC single point with band energies (40 atoms, 18 k-points, with a search for the band edges over many further k-points): 30 s on 16 vCPUs (AMD EPYC)."]}}